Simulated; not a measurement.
{"formula": "SrMg2Ti2O7", "space_group": "Imm2", "property": "large polarons", "method": {"name": "r²SCAN, by Fröhlich's model and Feynman's solution of it, from the band masses, the Born charges and the vibrations at Γ", "program": "dft", "known_error": "In our tests on six simple semiconductors and halides, the electrons' coupling lay within 20% of the value that follows from measurements in five (listed by Devreese, arXiv:cond-mat/0004497) and was half of it in CuCl (whose measured phonon we took from memory), and holes, edges of d or f bands and compounds of Pb, Bi or Po weren't tested."}, "notes": ["The remaining notes are on the crystal's structure and ground state.", "The gap in r²SCAN is typically 20 to 30% too narrow, by our tests."], "caution": "Some of these results are doubtful; see the notes after them.", "structure": {"cell": {"a": 3.959, "b": 16.518, "c": 4.071}, "sites": [["Sr", "2a", 0, 0, 0], ["Mg", "4d", 0, 0.2502, 0.4616], ["Ti", "4d", 0, 0.3859, 1.0019], ["O", "2b", 0, 0.5, 0.9427], ["O", "4d", 0, 0.1177, 0.459], ["O", "4d", 0, 0.2671, 0.9584], ["O", "4d", 0, 0.3834, 0.4473]], "relaxed_in": "r²SCAN", "starting_structure": "a calculated one from the Alexandria database"}, "values": {"electron_frohlich_coupling": null, "electron_polaron_binding_meV": null, "electron_polaron_mass_m_e": null, "hole_frohlich_coupling": null, "hole_polaron_binding_meV": null, "hole_polaron_mass_m_e": null, "mean_longitudinal_polar_phonon_meV": null}, "ground_state": {"method": "r²SCAN", "program": "dft", "energy_above_hull_meV_per_atom": 39, "magnetic_order": "none"}, "notes_on_the_results": {"notes": ["A vibration at Γ is imaginary, at 133i cm⁻¹, so the crystal would distort. That vibration's kinetic energy is 51% Ti and 41% O. The model can't be solved with that vibration. ε∞, which doesn't depend on the vibrations, is 4.57."]}, "run_times": {"this_property": ["r²SCAN DFPT Γ-point phonons, permittivity and Born charges with their ground state (12 atoms, 64 k-points, further k-points of its own for the field's response): 37 s on 16 vCPUs (AMD EPYC).", "r²SCAN single point with band energies, 2 runs (12 atoms, 64 k-points): 10 s (bands at 56 k-points) and 15 s (bands at 105 k-points) on 4 vCPUs (AMD EPYC).", "Together these used 12 vCPU-minutes."]}}